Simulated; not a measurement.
{"formula": "Ag5Al3", "space_group": "P-1", "property": "relaxed structure and formation energy", "method": {"name": "r²SCAN", "program": "dft", "known_error": "On alloys and other crystals with few anions or none in our tests, it missed measured formation enthalpies by 0.05 eV per atom and volumes by 1.5% on average. Its competing phases and elements may have used any of our builds. Put on one zero, their energies agreed within 0.13 meV per atom in nine of ten, but about one magnetic run in fifty ended in another state."}, "notes": ["A learned potential took the relaxation's first steps, and DFT finished it. No distortion of lower symmetry was looked for, except any that an order of spins or orbitals brings, so the crystal may be unstable against one.", "The hull is built from a list of measured and predicted phases of these elements, in the same method. Most of those were relaxed by a learned potential and then loosely by DFT, which in a few left the potential's cell as it was.", "In our tests the cohesive energies of 22 transition metals missed by 0.4 eV per atom on average, and a compound carries its elements' errors in proportion.", "The states at the Fermi level are averaged over about 0.1 eV.", "A label such as Ag1 counts that element's sites, in the structure's order.", "The formation energy is relative to fcc Ag and fcc Al."], "structure": {"cell": {"a": 4.982, "b": 5.027, "c": 5.656, "alpha": 71.13, "beta": 88.77, "gamma": 79.46}, "sites": [["Ag", "1a", 0, 0, 0], ["Ag", "2i", 0.2516, 0.5172, 0.8556], ["Ag", "2i", 0.4881, 0.9824, 0.2616], ["Al", "1b", 0, 0, 0.5], ["Al", "2i", 0.2434, 0.5002, 0.363]], "relaxed_in": "r²SCAN", "before_relaxation": {"source": "a calculated one from the Alexandria database", "space_group": "P-1", "cell": {"a": 5.006, "b": 5.053, "c": 5.746, "alpha": 72.46, "beta": 89.66, "gamma": 79.5}, "sites": [["Ag", "1a", 0, 0, 0], ["Ag", "2i", 0.2502, 0.518, 0.8539], ["Ag", "2i", 0.4909, 0.9816, 0.2619], ["Al", "1b", 0, 0, 0.5], ["Al", "2i", 0.2441, 0.5002, 0.36]]}}, "values": {"formation_energy_eV_per_atom": -0.031, "energy_above_hull_meV_per_atom": 22, "cohesive_energy_eV_per_atom": 3.17, "band_gap_eV": 0.0, "states_at_fermi_level_per_eV_per_atom": 0.25, "unenhanced_sommerfeld_coefficient_mJ_per_K2_per_mol_of_atoms": 0.6, "density_g_per_cm3": 7.82, "volume_Å3_per_atom": 16.46, "magnetic_order": "none", "dimensions_of_bonding": 3, "is_polar": false, "nearest_neighbours_Å": {"Ag–Al": 2.71}, "neighbours": {"Ag1": "4 Al (2 at 2.77 and 2 at 2.83 Å) and 8 Ag at 2.85 to 2.96 Å [cuboctahedron]", "Ag2": "5 Al at 2.71 to 2.84 Å and 7 Ag at 2.87 to 2.98 Å [cuboctahedron]", "Ag3": "5 Al at 2.76 to 2.94 Å and 7 Ag at 2.77 to 2.98 Å [cuboctahedron]", "Al1": "8 Ag at 2.71 to 2.94 Å and 4 Al (2 at 2.87 and 2 at 2.91 Å) [cuboctahedron]", "Al2": "8 Ag at 2.77 to 2.89 Å and 4 Al at 2.85 to 3.02 Å [cuboctahedron]"}, "lowest_mixture_of_other_formulas": [{"formula": "AgAl", "space_group": "Pmmn", "share_of_atoms": 0.5, "formation_energy_eV_per_atom": -0.043, "structure_is_from": "Alexandria"}, {"formula": "Ag3Al", "space_group": "R3", "share_of_atoms": 0.5, "formation_energy_eV_per_atom": -0.064, "structure_is_from": "the Materials Project"}], "energy_above_that_mixture_meV_per_atom": 22}, "notes_on_the_results": {"notes": ["Another structure of this formula, one from Alexandria in space group C2/m, lies 1 meV per atom below the crystal, which counts as a tie, and has nearly the same volume.", "No lower state came from starting with parallel spins."]}, "run_times": {"relaxation_and_ground_state": ["The learned potential PET-MAD, first guess at the structure, which DFT may not use (8 atoms): 12 s on 4 vCPUs (AMD EPYC).", "r²SCAN single point, 2 runs (8 atoms): 14 s (75 k-points, spin-polarised) and 15 s (280 k-points, light settings) on 4 vCPUs (Intel Xeon).", "r²SCAN single point, 3 runs (8 atoms): from 9 s (280 k-points, spin-polarised, light settings) to 18 s (720 k-points) on 16 vCPUs (Intel Xeon), summing to 43 s.", "r²SCAN relaxation, 2 runs (8 atoms): 14 s (320 k-points, 6 steps) and 37 s (720 k-points, 5 steps) on 16 vCPUs (Intel Xeon).", "r²SCAN single point with band energies (8 atoms, 384 k-points, bands at 934 k-points): 18 s on 16 vCPUs (Intel Xeon).", "Together these used 33 vCPU-minutes."]}}